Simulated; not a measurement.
{"formula": "BaNi(SeO4)2", "space_group": "R-3", "property": "infrared spectrum", "method": {"name": "r²SCAN+U (U = 2.4 eV on Ni), from the harmonic vibrations at Γ and the Born charges, with those charges from Berry phases, and with the electronic permittivity in HSE06", "program": "dft", "known_error": "In our tests of r²SCAN on 200 measured infrared and Raman lines of 41 crystals, half of the frequencies were within 1.6% and nine in ten within 7%, soft ones worst, but no intensity was compared with a measurement; none of those tests was on a magnet."}, "notes": ["In our tests HSE06's electronic permittivity was 5% below the measured one in MnO, and 7 to 25% below PBEsol+U's in four oxides.", "By symmetry, the optical modes are 5Ag + 5Eg, seen in Raman spectra alone; and 6Au + 6Eu, seen in infrared spectra alone.", "Only a few kinds of bond are examined in naming a mode's motion, so it may also stretch others.", "The lines are at their harmonic, transverse frequencies. Stability away from Γ wasn't calculated. Intensities are areas, averaged over directions and for a mole of the formula as it's written. A relative one has the largest as 100, and is null where symmetry forbids the line. Brackets give the direction of the field that is absorbed. Only the main shares of the kinetic energy are given.", "The remaining notes are on the crystal's structure and ground state.", "In our tests on oxides of divalent Mn or Ni, the gap in r²SCAN with a U was mostly too narrow, by up to 1.8 eV.", "r²SCAN+U can choose the wrong magnetic order, or give one to a crystal that really has none."], "caution": "The crystal's structure or ground state is in some doubt; see the notes after the results.", "structure": {"cell": {"a": 5.002, "c": 22.605}, "sites": [["Ba", "3a", 0, 0, 0], ["Ni", "3b", 0, 0, 0.5], ["Se", "6c", 0, 0, 0.2403], ["O", "6c", 0, 0, 0.3135], ["O", "18f", 0.0096, 0.3551, 0.8875]], "relaxed_in": "r²SCAN+U (U = 2.4 eV on Ni)", "starting_structure": "a calculated one from the Alexandria database"}, "values": {"infrared_active_lines": 12, "strongest_line_cm-1": 849, "its_intensity_km_per_mol": 1971, "total_intensity_km_per_mol": 4994, "highest_polar_longitudinal_frequency_cm-1": 910, "lines": [{"frequency_cm-1": 87, "symmetry": "Eu (⊥ c)", "relative_intensity": 5, "raman_active": false, "kinetic_energy": "Ba 65%, O 16%"}, {"frequency_cm-1": 95, "symmetry": "Au (∥ c)", "relative_intensity": 5, "raman_active": false, "kinetic_energy": "Ba 71%"}, {"frequency_cm-1": 126, "symmetry": "Eg", "relative_intensity": null, "raman_active": true, "kinetic_energy": "Se 51%, O 49%", "motion": "shifts SeO₄ groups"}, {"frequency_cm-1": 133, "symmetry": "Eu (⊥ c)", "relative_intensity": 4, "raman_active": false, "kinetic_energy": "O 89%", "motion": "turns SeO₄ groups"}, {"frequency_cm-1": 149, "symmetry": "Ag", "relative_intensity": null, "raman_active": true, "kinetic_energy": "Se 64%, O 36%", "motion": "shifts SeO₄ groups"}, {"frequency_cm-1": 197, "symmetry": "Eg", "relative_intensity": null, "raman_active": true, "kinetic_energy": "O 93%", "motion": "turns SeO₄ groups"}, {"frequency_cm-1": 203, "symmetry": "Au (∥ c)", "relative_intensity": 2, "raman_active": false, "kinetic_energy": "O 49%, Ni 47%"}, {"frequency_cm-1": 228, "symmetry": "Eu (⊥ c)", "relative_intensity": 17, "raman_active": false, "kinetic_energy": "Ni 69%, O 21%"}, {"frequency_cm-1": 289, "symmetry": "Au (∥ c)", "relative_intensity": 0, "raman_active": false, "kinetic_energy": "O 51%, Ni 33%, Se 16%"}, {"frequency_cm-1": 289, "symmetry": "Ag", "relative_intensity": null, "raman_active": true, "kinetic_energy": "O 94%", "motion": "turns SeO₄ groups"}, {"frequency_cm-1": 342, "symmetry": "Eu (⊥ c)", "relative_intensity": 9, "raman_active": false, "kinetic_energy": "O 90%", "motion": "bends SeO₄ groups"}, {"frequency_cm-1": 365, "symmetry": "Eg", "relative_intensity": null, "raman_active": true, "kinetic_energy": "O 97%", "motion": "bends SeO₄ groups"}, {"frequency_cm-1": 402, "symmetry": "Au (∥ c)", "relative_intensity": 25, "raman_active": false, "kinetic_energy": "O 79%, Se 15%", "motion": "bends SeO₄ groups"}, {"frequency_cm-1": 432, "symmetry": "Ag", "relative_intensity": null, "raman_active": true, "kinetic_energy": "O 92%", "motion": "bends SeO₄ groups"}, {"frequency_cm-1": 444, "symmetry": "Eg", "relative_intensity": null, "raman_active": true, "kinetic_energy": "O 82%, Se 18%", "motion": "bends SeO₄ groups"}, {"frequency_cm-1": 449, "symmetry": "Eu (⊥ c)", "relative_intensity": 39, "raman_active": false, "kinetic_energy": "O 77%, Se 19%", "motion": "bends SeO₄ groups"}, {"frequency_cm-1": 825, "symmetry": "Au (∥ c)", "relative_intensity": 33, "raman_active": false, "kinetic_energy": "O 89%", "motion": "stretches Se–O"}, {"frequency_cm-1": 835, "symmetry": "Ag", "relative_intensity": null, "raman_active": true, "kinetic_energy": "O 100%", "motion": "stretches Se–O symmetrically"}, {"frequency_cm-1": 838, "symmetry": "Au (∥ c)", "relative_intensity": 15, "raman_active": false, "kinetic_energy": "O 91%", "motion": "stretches Se–O"}, {"frequency_cm-1": 846, "symmetry": "Eg", "relative_intensity": null, "raman_active": true, "kinetic_energy": "O 80%, Se 20%", "motion": "stretches Se–O antisymmetrically"}, {"frequency_cm-1": 849, "symmetry": "Eu (⊥ c)", "relative_intensity": 100, "raman_active": false, "kinetic_energy": "O 80%, Se 20%", "motion": "stretches Se–O antisymmetrically"}, {"frequency_cm-1": 886, "symmetry": "Ag", "relative_intensity": null, "raman_active": true, "kinetic_energy": "O 78%, Se 22%", "motion": "stretches Se–O antisymmetrically"}]}, "ground_state": {"method": "r²SCAN+U", "program": "dft", "energy_above_hull_meV_per_atom": 21, "magnetic_order": "ferromagnetic", "kind_of_order_is_decided_in_this_method": false}, "notes_on_the_results": {"notes": ["The Born charges, as means over directions and each element's atoms, are 2.71 for Ba, 2.36 for Ni, 3.47 for Se and −1.50 for O. A line's dipole needn't follow from the mean Born charges, since their principal values run from −2.23 to −0.95 for O.", "The remaining notes are on the crystal's structure and ground state.", "The magnetic order is undecided, since the lowest states are too close to rank with confidence.", "The gap depends on the order: in r²SCAN+U and on the same k-points, another state, with opposed spins and no net moment, has a gap that is 0.06 eV wider."]}, "run_times": {"this_property": ["r²SCAN+U finite-difference Γ-point phonons with their ground state (12 atoms, 64 k-points, spin-polarised): 2.2 min on 16 vCPUs (Intel Xeon).", "r²SCAN+U single point with Berry-phase polarisation (12 atoms, 5×5×5 k-mesh, spin-polarised): 28 s on 4 vCPUs (Intel Xeon).", "r²SCAN+U single point with Berry-phase polarisation, 12 runs (12 atoms, 5×5×5 k-mesh, spin-polarised): 10 to 29 s each on 16 vCPUs, summing to 3.4 min.", "HSE06 single point (12 atoms, 25 k-points, spin-polarised): 12 s on 16 vCPUs (AMD EPYC).", "HSE06 DFPT permittivity and Born charges with their ground state (12 atoms, 25 k-points, further k-points of its own for the field's response, spin-polarised): 2.0 min on 16 vCPUs (AMD EPYC).", "Together these used 2.1 vCPU-hours."]}}